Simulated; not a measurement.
{"formula": "Y4Mg5Ni2", "space_group": "P2/m", "property": "Bader charges", "method": {"name": "r²SCAN, with Bader's analysis of the density", "program": "our DFT code", "known_error": "In our tests on over 100 crystals, our DFT code's and VASP's mean charges of an element differed by 0.01 e in the median, and by about 0.3 e at most, in perchlorates, where our DFT code's match a calculation with all the electrons."}, "notes": ["Sites are numbered by element in the order of the structure's list, and are given only where an element's atoms differ by 0.05 e or more.", "A Bader charge is not an oxidation state: in a salt it's usually smaller, and in an alloy it also counts how the atoms share the space.", "Our own script averages the atoms' charges, and gives any maximum of the density on a bond between two like atoms of a non-metal or metalloid to those atoms.", "Electrons between the atoms, as in an electride, count as an atom's unless the density has a maximum there."], "structure": {"cell": {"a": 7.91, "b": 3.534, "c": 9.637, "beta": 93.28}, "sites": [["Y", "2m", 0.2936, 0, 0.5504], ["Y", "2m", 0.3367, 0, 0.1609], ["Mg", "1b", 0, 0.5, 0], ["Mg", "2n", 0.046, 0.5, 0.3264], ["Mg", "2n", 0.3164, 0.5, 0.8491], ["Ni", "2n", 0.4397, 0.5, 0.3652]], "relaxed_in": "r²SCAN", "starting_structure": "a calculated one from the Alexandria database"}, "values": {"mean_charges_e": {"Y": 1.3, "Mg": -0.06, "Ni": -2.44}, "charges_of_unlike_sites_e": {"Y1": 1.35, "Y2": 1.24, "Mg1": -0.94, "Mg2": 0.06, "Mg3": 0.26}, "mean_basin_volumes_Å3": {"Y": 19.9, "Mg": 25.7, "Ni": 30.6}}, "ground_state": {"method": "r²SCAN", "program": "our DFT code", "energy_above_hull_meV_per_atom": 44, "magnetic_order": "none"}, "run_times": {"this_property": ["Our DFT code, r²SCAN single point with Bader charges (11 atoms, 330 k-points): 18 s on 16 vCPUs (AMD EPYC)."]}}